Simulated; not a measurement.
{"formula": "C17H11Cl2CuN3", "space_group": "P-1", "property": "refractive index and optical absorption", "method": {"name": "r²SCAN+rVV10 by independent particles, moved to HSE06's gap, without excitons, local fields, phonons or spin–orbit coupling", "program": "dft", "known_error": "We have no test on magnets, and in our tests on 54 other crystals with direct gaps over 1.2 eV, it missed the refractive index measured below the gap by 3% on average."}, "notes": ["The onsets share the error of HSE06's gap. In our tests on 44 magnetic insulators of 3d metals, HSE06 missed the measured gap, mostly an edge of absorption, by 0.7 eV on average, and was usually too wide.", "Coordinates of k are in the reciprocal axes of the conventional cell.", "The remaining notes are on the crystal's structure and ground state.", "r²SCAN binds monovalent Cu in halides too weakly against divalent Cu and the metal, by 0.3 to 0.5 eV for each Cu atom in our tests against measurement. So it makes the real CuCl, CuBr and CuI unstable, and halides with less Cu too stable.", "Without a U, the gap in r²SCAN+rVV10 of a compound with moments on an open d shell can be several times too narrow.", "r²SCAN+rVV10 can choose the wrong magnetic order, or give one to a crystal that really has none."], "caution": "Some of these results are doubtful; see the notes after them.", "structure": {"cell": {"a": 7.245, "b": 8.773, "c": 11.977, "alpha": 103.78, "beta": 98.34, "gamma": 101.28}, "sites": [["Cu", "2i", 0.0054, 0.2349, 0.2164], ["C", "2i", 0.0176, 0.9523, 0.2859], ["C", "2i", 0.0244, 0.2107, 0.7139], ["C", "2i", 0.0691, 0.7487, 0.3846], ["C", "2i", 0.1466, 0.0747, 0.3792], ["C", "2i", 0.1581, 0.3189, 0.8119], ["C", "2i", 0.1802, 0.098, 0.8962], ["C", "2i", 0.1952, 0.8655, 0.4745], ["C", "2i", 0.2035, 0.7645, 0.0208], ["C", "2i", 0.2348, 0.2636, 0.9027], ["C", "2i", 0.239, 0.0154, 0.9833], ["C", "2i", 0.238, 0.0321, 0.4748], ["C", "2i", 0.2816, 0.3461, 0.4585], ["C", "2i", 0.3271, 0.8316, 0.1294], ["C", "2i", 0.3605, 0.1599, 0.5656], ["C", "2i", 0.3622, 0.0908, 0.0911], ["C", "2i", 0.3793, 0.3164, 0.5582], ["C", "2i", 0.4072, 0.9969, 0.1647], ["N", "2i", 0.0599, 0.9964, 0.802], ["N", "2i", 0.1608, 0.8536, 0.9496], ["N", "2i", 0.1708, 0.2279, 0.3698], ["H", "2i", 0.0355, 0.6237, 0.3868], ["H", "2i", 0.134, 0.6366, -0.0099], ["H", "2i", 0.1986, 0.4454, 0.8136], ["H", "2i", 0.2611, 0.8315, 0.5494], ["H", "2i", 0.2919, 0.468, 0.4512], ["H", "2i", 0.3326, 0.3464, 0.9797], ["H", "2i", 0.3546, 0.7524, 0.1836], ["H", "2i", 0.4228, 0.2201, 0.1184], ["H", "2i", 0.4355, 0.1349, 0.6418], ["H", "2i", 0.4661, 0.4175, 0.6293], ["H", "2i", 0.5058, 0.0565, 0.248], ["Cl", "2i", 0.2008, 0.4517, 0.189], ["Cl", "2i", 0.2378, 0.6603, 0.6938]], "relaxed_in": "r²SCAN+rVV10", "starting_structure": "a measured one from the Crystallography Open Database"}, "values": {"refractive_index_at_long_wavelengths": 1.92, "electronic_permittivity": 3.69, "refractive_index_at_589_nm": 2.0, "refractive_index_at_589_nm_by_polarisation": {"at 26° from a": 1.61, "at 11° from b": 2.11, "at 38° from c": 2.23}, "birefringence_at_long_wavelengths": 0.532, "birefringence_at_589_nm": 0.615, "abbe_number": 15, "onset_of_direct_absorption_at_1_per_μm_eV": 3.01, "onset_above_band_gap_eV": 0.0, "onset_of_direct_absorption_at_10_per_μm_eV": 3.99, "direct_absorption_at_589_nm_per_μm": 0, "efficiency_of_an_ideal_solar_cell_0.5_μm_thick_by_direct_absorption_percent": 2.4}, "ground_state": {"method": "r²SCAN+rVV10", "program": "dft", "energy_above_hull_meV_per_atom": 224, "magnetic_order": "antiferromagnetic", "kind_of_order_is_decided_in_this_method": false}, "notes_on_the_results": {"notes": ["Every transition is moved up by 1.60 eV, which makes the least direct gap 3.01 eV, as in HSE06. That is also its band gap.", "The transition across r²SCAN+rVV10's least direct gap, at a point near k = (−0.02, 0.32, 0.27), is forbidden or nearly so: its Kane energy 2|p|²/m is under 0.01 eV. The first transition at that point whose mean Kane energy is 1 eV or more lies 2.45 eV higher.", "Some polarisation reaches 1 per μm at 3.01 eV, and each has done so by 3.59 eV. But they don't all reach it at once until 3.86 eV.", "Up to 10 eV, the mean ε₂, smoothed by 0.1 eV, has peaks of 4.2 at 5.0 eV, 5.1 at 5.5 eV, 2.2 at 7.0 eV and 1.6 at 8.4 eV.", "Sunlight (AM1.5G) offers 1.8 mA/cm² above the band gap of 3.01 eV, of which a film 500 nm thick on a mirror, with no reflection at its front, absorbs 1.0. With only the radiative loss of a perfect absorber with that gap, a film's efficiency would be 2.4%. That is as uncertain as the absorption near the edge.", "The shift exceeds the gap that it corrects, so the strength of the absorption near the edge is uncertain. Where that absorption is strong, the index is uncertain too, even at long wavelengths. In a magnet one shift for all transitions is crude, and those within an ion's own shell, which colour many such crystals, are missing. Local fields, which are strong in a molecule or a molecular ion, would lower the index most along its bonds, and can halve the birefringence.", "The remaining notes are on the crystal's structure and ground state.", "The magnetic order is undecided, since the lowest states are too close to rank with confidence.", "The gap depends on the order: in r²SCAN+rVV10 and on the same k-points, another state, with a net moment of 1.0 μB per formula unit, has a gap that is 0.06 eV narrower."]}, "run_times": {"this_property": ["HSE06 single point with band energies (68 atoms, 12 k-points, bands at 7 k-points, spin-polarised): 2.7 min on 32 vCPUs (Intel Xeon).", "r²SCAN+rVV10 single point with independent-particle optics (68 atoms, 60 k-points, 296 bands, k·p interpolation between the k-points, spin-polarised): 3.4 min on 16 vCPUs (AMD EPYC).", "r²SCAN+rVV10 single point with independent-particle optics (68 atoms, 60 k-points, 1 k-point for the optics, 82 empty bands, spin-polarised): 4.2 min on 16 vCPUs (AMD EPYC).", "Together these used 3.5 vCPU-hours."]}}